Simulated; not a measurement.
{"property": "binding of a point defect to a dislocation", "host": "Si", "host_structure": "diamond-cubic", "dislocation": "Frank partial of interstitial type", "burgers_vector": "1/3⟨111⟩, 3.14 Å long", "line": "⟨110⟩", "fault_plane": "{111}", "form": "5/7 ring, with every atom fourfold (rings as seen along the line)", "defect": "Cr in place of Si", "series": ["Substitutes for Si, and its vacancy, at the Frank partial of interstitial type in Si, by defect", "Cr in place of Si at the dislocations of Si, by dislocation", "Substitutional Cr at the Frank partial of interstitial type in diamond-cubic elements, by host"], "definition": "The defect's energy in the perfect crystal less that at its best place found at the core, each over the same cell without it, so that a positive value means attraction. The defect is defined by the atoms added and removed, and may take any shape. The main value has the Fermi level at the middle of each method's own gap, and on each side the charge that HSE06 makes stable there, among those found. The cores' own bands keep their filling.", "cell": "A periodic cell of 624 atoms, 15.4 Å long along the line, has two straight dislocations of opposite sign, joined by a ribbon of extrinsic stacking fault. Each lies 19 Å from the nearest other, and the cell was strained to cancel its mean stress, except along the line. One dislocation takes the defect.", "method": "Plane-wave PAW DFT in our DFT code, at 0 K, with no vibrations or spin–orbit coupling. Every run has a cutoff of 330 eV (the middle of its fade, and below the program's default for many elements) and Gaussian smearing of 0.01 eV. r²SCAN relaxed the structures, at its own lattice. The values in HSE06 and a dielectric-dependent r²SCAN hybrid (8.5% exact exchange, which is 1/ε∞ in r²SCAN) are single points on those. Each supercell's energy follows our DFT code's search for lower electronic states, magnetic ones included. The reference is a perfect supercell of 576 atoms with the same length along the line. Forces are under 0.02 eV/Å, at the k-point (¼, ¼, ¼). Charged cells have Kumagai and Oba's correction, with r²SCAN's static permittivity (a mean of 11.7), and the two cells are aligned by the potential at the atoms farthest from the cores. A charge counts only where our own test finds its carriers bound to the defect, and not spread through the cell or along a core. A carrier that only a hybrid's own relaxation would trap is missed.", "search": "At the core the learned potential PET-OMat made 66 relaxations, from unlike sites and from random leaps. At each charge of the main search another learned potential relaxed 46 starts. DFT relaxed 18 structures: the lowest of those and some sites picked for their strain or bonding, and at other charges its own lowest and some with a bond opened. The perfect crystal was searched likewise, with 10 in DFT.", "known_errors": "This kind of calculation missed its small check against measurements. In Si, r²SCAN binds neutral O 44% and neutral B 90% more strongly than measured, and neutral Au 53% more weakly, though measurements average over sites. A weaker check of sites, mostly against images of nitride alloys, passed with 9 of 10: in eight cases in GaN, AlN and diamond (four from one experiment) r²SCAN puts the solute on the observed side of the core, as its size alone would, and in GaN it picks the dislocation that gathers more Al, but not the one that gathers more Mg. Binding energies in other hosts, and the charge levels, are unchecked. In 15 repeats, a cell with 1.8 times the atoms changed r²SCAN's binding by 0.025 eV (3%) on average, and by up to 0.08 eV (20%) for a charged dopant in GaAs. In 5, a longer line changed it by 0.016 eV (1%) on average. In 29 random cases, two searches from different seeds, one twice as wide and neither with exchanges of atoms, gave main values within 0.05 eV in 25. For a vacancy and an interstitial in SiC they differed by 0.6 and 0.7 eV (19 and 66%). In 6 cases the energy at some charge differed by over 0.1 eV, so the other charges and the levels are less sure. On 67 bindings in 14 semiconductors, r²SCAN in VASP differed by 0.024 eV (2%) on average, and at most by 0.18 eV (43%), for Cu in InP. That leaves out five in which VASP ended in another spin state, and those in which it gave no value. In 58 tests of r²SCAN, PBEsol and RPBE on small cells, these settings gave forces within 0.5% of those at 600 eV with the default cores.", "charge": {"at_the_core": 0, "in_the_perfect_crystal": 0}, "binding_energy_eV": {"r²SCAN": 1.45, "HSE06": 1.72, "dielectric-dependent r²SCAN hybrid": 1.58}, "agreement": "All find attraction. They span 0.27 eV, or 17% of their mean size.", "by_charge": {"+2": {"r²SCAN at the core": "leaves holes in a band", "r²SCAN in the perfect crystal": "leaves holes in a band"}, "+1": {"r²SCAN at the core": "8 Si at 2.45–3.06 Å, 3.0 μB, but not stable while the clean core is neutral, so the core itself may hold these carriers", "r²SCAN in the perfect crystal": "not calculated"}, "0": {"r²SCAN at the core": "6 Si at 2.48–2.85 Å, 4.0 μB", "r²SCAN in the perfect crystal": "4 Si at 2.41–2.42 Å, 2.0 μB", "binding_eV": {"r²SCAN": 1.45, "HSE06": 1.72}}, "−1": {"r²SCAN at the core": "6 Si at 2.45–2.75 Å, 5.0 μB", "r²SCAN in the perfect crystal": "4 Si at 2.39–2.42 Å, 3.0 μB", "binding_eV": {"r²SCAN": 1.76, "HSE06": 1.94}}, "−2": {"r²SCAN at the core": "leaves electrons in a band", "r²SCAN in the perfect crystal": "leaves electrons in a band"}}, "charge_levels": {"about": "Transitions between the charges that count, in eV above the perfect crystal's valence edge, so with no shallow, hydrogen-like ones. HSE06 has only the charges that r²SCAN makes stable in or near its gap, at the core or in the crystal. The core's are given only within the window in which the clean core stays neutral, as judged by the clean array's bands and by opening a bond to trap two carriers.", "r²SCAN": {"crystal's_gap": 0.77, "in_the_perfect_crystal": {"0/−1": 0.77}, "window": [0.16, 0.42], "at_the_core": "none found", "binding_eV_with_the_Fermi_level_at_the_window's_ends": [1.45, 1.45]}, "HSE06": {"crystal's_gap": 1.15, "in_the_perfect_crystal": {"0/−1": 0.88}, "window": [0.19, 0.8], "at_the_core": {"0/−1": 0.66}, "binding_eV_with_the_Fermi_level_at_the_window's_ends": [1.72, 1.87]}}, "by_place": {"about": "r²SCAN's binding at each unlike place that it relaxed, with the charge 0 there and in the perfect crystal. It leaves out 1 where the defect didn't hold that charge or the other dislocation changed, which may be lower.", "columns": ["x from the core's middle (Å)", "y", "the clean site's volume (% over the crystal's)", "nearest atoms", "binding (eV)"], "rows": [[-1.4, -1.1, 5.0, "6 Si at 2.48–2.85 Å, with 4 μB, for 2 in the crystal", 1.45], [-0.2, 1.0, -3.9, "6 Si at 2.45–2.91 Å, with 4 μB, for 2 in the crystal", 1.25], [-0.4, -0.5, -2.9, "6 Si at 2.41–2.75 Å", 1.14], [2.1, 0.9, -11.9, "6 Si at 2.40–2.69 Å, with 4 μB, for 2 in the crystal", 0.54], [8.2, 10.2, 0.0, "4 Si at 2.40–2.43 Å", 0.01, "between the dislocations"]]}, "structures_in_r²SCAN": {"about": "Of the main states. Atoms are given in Å from the guest, with z along the line, and at the core y normal to {111}. The crystal's nearest neighbours are 2.36 Å apart. A Löwdin charge depends on its basis, and suits only a comparison of the two places.", "clean_core": {"period_ang": 3.85, "in_7.70_ang_of_line": {"rings_of_3_4_5_or_7_atoms": {"5": 4, "7": 6}, "atoms_without_their_four_usual_neighbours": {}}, "shortest_and_longest_bonds_ang": {"Si–Si": [2.26, 2.54]}, "least_and_greatest_bond_angle_deg": [86, 133]}, "at_the_core": {"ang_from_the_core's_middle": 1.7, "side": "away from the extra half-plane (stretched)", "clean_site's_Voronoi_volume_percent_over_the_crystal's": 5.0, "clean_site's_neighbours": {"Si": 4}, "electron's_potential_energy_at_the_clean_site_over_the_far_atoms'_eV": -0.25, "nearest_atoms": "6 Si at 2.48–2.85 Å", "ang_off_its_site": 0.84, "host_atoms_that_moved_over_0.3_bonds": 0, "Lowdin_charge_e": 0.74, "moment_added_to_the_cell_muB": 4.0, "guest's_Hirshfeld_moment_muB": 3.54, "atoms": ["Cr 0.00 0.00 0.00", "Si 1.35 0.85 1.90", "Si -1.68 1.04 -1.50", "Si -0.35 -2.54 0.21", "Si 1.41 0.58 -2.18", "Si 1.87 1.94 -0.14", "Si -1.14 1.01 2.41", "Si -0.61 -0.13 -3.25", "Si 3.02 -0.96 1.91", "Si 3.15 -1.01 -1.98", "Si 0.59 -3.65 -1.66", "Si -2.64 -3.19 0.24", "Si -3.55 0.14 2.21", "Si -3.86 0.15 -1.60", "Si -1.49 3.50 -1.74", "Si 0.57 -3.56 2.16"]}, "in_the_perfect_crystal": {"nearest_atoms": "4 Si at 2.41–2.42 Å", "ang_off_its_site": 0.0, "host_atoms_that_moved_over_0.3_bonds": 0, "Lowdin_charge_e": 0.72, "moment_added_to_the_cell_muB": 2.0, "guest's_Hirshfeld_moment_muB": 2.75, "relaxation_volume_from_the_cell's_pressure_ang3": 3.4, "atoms": ["Cr 0.00 0.00 0.00", "Si 1.14 -0.81 1.97", "Si 1.14 -0.81 -1.97", "Si 0.00 2.41 0.00", "Si -2.28 -0.81 0.00", "Si 0.00 0.00 3.86", "Si 0.00 0.00 -3.86", "Si -1.12 3.15 1.93", "Si -3.34 0.00 1.93", "Si -1.12 3.15 -1.93", "Si -3.34 0.00 -1.93", "Si 2.23 3.15 0.00", "Si 3.35 0.00 1.93", "Si -2.23 -3.16 0.00", "Si 3.35 0.00 -1.93", "Si 1.12 -3.16 1.93", "Si 1.12 -3.16 -1.93"]}}, "run_times": ["r²SCAN relaxation of the host alone in the dipole's cell, with a search for lower electronic states, in our DFT code (624 atoms): 403 s on 32 vCPUs (AMD EPYC).", "a search of a defect's sites and shapes, with the learned potential PET-OMat, 2 runs (576 to 624 atoms): 226 to 249 s each on 16 vCPUs (AMD EPYC, Intel Xeon).", "r²SCAN relaxation of the defect in the dipole's cell, with a search for lower electronic states, in our DFT code, 18 runs (624 atoms): 53 to 172 s each on one H100.", "relaxations with a learned potential, and not DFT, 9 runs (576 to 624 atoms): 4 to 15 s each on one shared H100.", "HSE06 single point of the defect in the dipole's cell, with a search for lower electronic states, in our DFT code, 3 runs (624 atoms): 79 to 191 s each on one H100.", "HSE06 single point of the host alone in the dipole's cell, with a search for lower electronic states, in our DFT code (624 atoms): 51 s on one H200.", "r²SCAN relaxation of carriers that the clean core traps, in the dipole's cell, with a search for lower electronic states, in our DFT code, 2 runs (624 atoms): 420 to 443 s each on 32 vCPUs (AMD EPYC).", "dielectric-dependent r²SCAN hybrid single point of the defect in the dipole's cell, with a search for lower electronic states, in our DFT code (624 atoms): 165 s on one H100.", "dielectric-dependent r²SCAN hybrid single point of the host alone in the dipole's cell, with a search for lower electronic states, in our DFT code (624 atoms): 70 s on one H100.", "r²SCAN relaxation of the host alone in the perfect supercell, with a search for lower electronic states, in our DFT code (576 atoms): 321 s on 32 vCPUs (AMD EPYC).", "r²SCAN relaxation of the defect in the perfect supercell, with a search for lower electronic states, in our DFT code, 10 runs (576 atoms): 45 to 142 s each on one H100.", "HSE06 single point of the defect in the perfect supercell, with a search for lower electronic states, in our DFT code, 2 runs (576 atoms): 64 to 73 s each on one H100.", "HSE06 single point of the host alone in the perfect supercell, with a search for lower electronic states, in our DFT code (576 atoms): 47 s on one H100.", "dielectric-dependent r²SCAN hybrid single point of the defect in the perfect supercell, with a search for lower electronic states, in our DFT code (576 atoms): 166 s on one H100.", "dielectric-dependent r²SCAN hybrid single point of the host alone in the perfect supercell, with a search for lower electronic states, in our DFT code (576 atoms): 56 s on one H200."]}